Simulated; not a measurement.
{"formula": "YbRhSn", "space_group": "P-62m", "property": "surface energy and work function", "of": {"face": "(0 0 0 1)", "terminations": ["Rh2Sn3, with Yb3Rh at 2.00 Å beneath it as cut", "Yb3Rh, with Rh2Sn3 at 2.00 Å beneath it as cut"]}, "method": {"name": "r²SCAN on a slab", "program": "dft", "known_error": "In our r²SCAN tests, work functions were 0.2 eV too low on average and up to 0.7 (37 faces of 16 crystals), and five elements' mean surface energies within 21% of measurement; compounds' are untested."}, "notes": ["The surface stress is rough: in our test on one face of a metal, it went from 0.8 to 1.9 N/m with the mesh and the thickness.", "The cut breaks 19.2 Yb–Sn (3.16 to 3.30 Å), 12.8 Yb–Rh (2.99 Å) and 6.4 Rh–Sn (2.76 Å) bonds per nm², for the two new faces together.", "The slab's two sides differ, so its energy and stress are their means, and any pair of numbers is in the order of the terminations.", "The slab is bare and stoichiometric. A learned potential (PET-OMat) chose its cut and starting positions, from which r²SCAN relaxed it, with its middle held. A reconstruction may have been missed, and no other thickness was tried.", "The values leave out spin–orbit coupling.", "The remaining notes are on the crystal's structure and ground state.", "A real form can lie above another if it is made at high pressure or temperature. DFT can also misrank two forms, as r²SCAN puts rutile above anatase, and hcp Co above bcc.", "r²SCAN binds trivalent Yb too weakly, by about 0.6 eV for each Yb atom beyond its usual error, and divalent YbCl₂ by 0.4, in our tests against measurement. It also puts Yb's filled 4f levels too high, which narrows the gap of a compound of divalent Yb or closes it."], "caution": "The crystal's structure or ground state is in some doubt; see the notes after the results.", "structure": {"cell": {"a": 7.352, "c": 3.995}, "sites": [["Yb", "3f", 0.4077, 0, 0], ["Rh", "1a", 0, 0, 0], ["Rh", "2d", "1/3", "2/3", 0.5], ["Sn", "3g", 0.7407, 0, 0.5]], "relaxed_in": "r²SCAN", "starting_structure": "a measured one from the Crystallography Open Database", "slab": {"atoms": 27, "thickness_A": 12.0, "surface_cell": {"a": 7.35, "b": 7.35, "gamma": 120.0}}}, "values": {"mean_surface_energy_J_per_m2": 1.38, "work_function_eV": [4.55, 3.0], "mean_tensile_surface_stress_averaged_over_directions_N_per_m": 0.4, "outer_atoms_move_out_from_slab_middle_A": [{"Rh": -0.12, "Sn": -0.01}, {"Yb": -0.07, "Rh": -0.25}]}, "ground_state": {"method": "r²SCAN", "program": "dft", "energy_above_hull_meV_per_atom": 15, "magnetic_order": "none"}, "notes_on_the_results": {"notes": ["The remaining notes are on the crystal's structure and ground state.", "Its cell's c ends 9% longer than in the measured structure from which it began, which is beyond the usual error.", "The crystal lies 15 meV per atom above another structure of this formula, one built by analogy in space group Pnma.", "Spin–orbit coupling takes the ground state's density of states at the Fermi level from 0.97 to 2.16 per eV per atom. So large a change may come from a sharp peak, and is then unreliable."]}, "run_times": {"this_property": ["The learned potential PET-OMat, first guess at the structure, which DFT may not use (9 atoms): 10 s on 4 vCPUs (AMD EPYC).", "The learned potential PET-OMat, screening and relaxations of candidate slabs, 3 runs (at most 112 atoms): from 28 s (1 face) to 4.2 min (11 faces) on 16 vCPUs, summing to 5.8 min.", "r²SCAN relaxation in a fixed cell, 3 runs (cell with vacuum, 5 steps): from 25 s (18 atoms, 50 k-points) to 95 s (36 atoms, 25 k-points) on 16 vCPUs (AMD EPYC), summing to 2.5 min.", "r²SCAN single point, 3 runs (cell with vacuum): from 28 s (27 atoms, 64 k-points) to 56 s (36 atoms, 49 k-points) on 16 vCPUs (AMD EPYC), summing to 1.9 min.", "r²SCAN single point, 3 runs (9 atoms): from 82 s (1,088 k-points) to 4.6 min (1,232 k-points) on 4 vCPUs (Intel Xeon), summing to 10 min.", "Together these used 3.4 vCPU-hours.", "These runs were for 3 cuts of its faces together."]}}